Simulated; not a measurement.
{"formula": "Mg2Ge", "space_group": "Fm-3m", "property": "Bader charges", "method": {"name": "r²SCAN, with Bader's analysis of the density", "program": "our DFT code", "known_error": "In our tests on over 100 crystals, our DFT code's and VASP's mean charges of an element differed by 0.01 e in the median, and by about 0.3 e at most, in perchlorates, where our DFT code's match a calculation with all the electrons."}, "notes": ["A Bader charge is not an oxidation state: in a salt it's usually smaller, and in an alloy it also counts how the atoms share the space.", "Our own script averages the atoms' charges, and gives any maximum of the density on a bond between two like atoms of a non-metal or metalloid to those atoms."], "caution": "The crystal's structure or ground state is in some doubt; see the notes after the results.", "structure": {"cell": {"a": 6.367}, "sites": [["Mg", "8c", 0.25, 0.25, 0.25], ["Ge", "4a", 0, 0, 0]], "relaxed_in": "r²SCAN", "starting_structure": "a measured one from the Crystallography Open Database"}, "values": {"mean_charges_e": {"Mg": 1.55, "Ge": -3.1}, "mean_basin_volumes_Å3": {"Mg": 7.3, "Ge": 50.0}}, "ground_state": {"method": "r²SCAN", "program": "our DFT code", "energy_above_hull_meV_per_atom": 0, "magnetic_order": "none"}, "notes_on_the_results": {"notes": ["The remaining notes are on the crystal's structure and ground state.", "In r²SCAN, a gap as narrow as this crystal's is often half the real one, or less."]}, "run_times": {"this_property": ["Our DFT code, r²SCAN single point with Bader charges (3 atoms, 8×8×8 k-mesh): 4 s on 4 vCPUs (Intel Xeon)."]}}